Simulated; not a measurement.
{"formula": "MoFe5", "space_group": "F-43m", "property": "plasma frequency and Fermi velocity", "method": {"name": "r²SCAN", "program": "The DFT code and BoltzTraP2 26.3.1", "known_error": "In our tests on 28 metals, its plasma frequencies missed the measured ones by 13% in the median and were mostly too high, most of all in the magnets Fe and FeSn, at 1.7 and 2.6 times the measured."}, "notes": ["BoltzTraP2 interpolated the bands from 104 irreducible k-points. The sums over the Fermi surface are at 300 K, without spin–orbit coupling. The plasma frequency is Drude's, unscreened. All electrons are taken to have one mean free path λ, which isn't calculated. Correlations that make electrons heavier are left out.", "These are the figures of the magnetic order that is given, and can change much with that order.", "The remaining notes are on the crystal's structure and ground state.", "r²SCAN puts the magnetic metals Cr, Fe and Co too low in energy beside many of their compounds, so one that has been made can seem unstable, most of all where that element is among its competing phases.", "r²SCAN can give a metal moments that are too large, or that the real one lacks, and can choose the wrong order."], "structure": {"cell": {"a": 6.693}, "sites": [["Mo", "4a", 0, 0, 0], ["Fe", "4c", 0.25, 0.25, 0.25], ["Fe", "16e", 0.6249, 0.6249, 0.6249]], "relaxed_in": "r²SCAN", "starting_structure": "a calculated one from the Alexandria database"}, "values": {"plasma_frequency_eV": 3.27, "rms_fermi_velocity_1e5_m_per_s": 2.2, "resistivity_times_mean_free_path_1e-16_ohm_m2": 11.4, "spin_polarisation_of_current_percent": 17}, "ground_state": {"method": "r²SCAN", "program": "dft", "energy_above_hull_meV_per_atom": 173, "magnetic_order": "ferrimagnetic"}, "notes_on_the_results": {"notes": ["The mean plasma frequency is 2.51 eV for the majority spin and 2.10 eV for the minority spin, which add in squares. In these sums the two spins have 0.38 and 0.68 states per eV and atom, with root-mean-square velocities of 2.82 and 1.76 × 10⁵ m/s. With one relaxation time, the current's spin polarisation is 17%, in favour of the majority spin."]}, "run_times": {"this_property": ["r²SCAN single point with band energies, 2 runs (6 atoms, 11×11×11 k-mesh, spin-polarised): 32 s (bands at 45 k-points) and 49 s (bands at 104 k-points) on 4 vCPUs (Intel Xeon).", "r²SCAN single point with band energies (6 atoms, 11×11×11 k-mesh, bands at 320 k-points, spin-polarised): 19 s on 16 vCPUs (AMD EPYC).", "BoltzTraP2, band interpolation and Boltzmann transport, 2 runs (6 atoms, 11 bands): 9 s (45 irreducible k-points) and 10 s (104 irreducible k-points) on 4 vCPUs (AMD EPYC).", "Together these used 12 vCPU-minutes."]}}